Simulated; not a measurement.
{"formula": "NbNiRu2", "space_group": "P4/mmm", "property": "Bader charges", "method": {"name": "r²SCAN, with Bader's analysis of the density", "program": "our DFT code", "known_error": "In our tests on over 100 crystals, our DFT code's and VASP's mean charges of an element differed by 0.01 e in the median, and by about 0.3 e at most, in perchlorates, where our DFT code's match a calculation with all the electrons."}, "notes": ["A Bader charge is not an oxidation state: in a salt it's usually smaller, and in an alloy it also counts how the atoms share the space.", "Our own script averages the atoms' charges, and gives any maximum of the density on a bond between two like atoms of a non-metal or metalloid to those atoms.", "Electrons between the atoms, as in an electride, count as an atom's unless the density has a maximum there."], "values": {"mean_charges_e": {"Nb": 1.33, "Ni": -0.32, "Ru": -0.51}, "mean_basin_volumes_Å3": {"Nb": 11.9, "Ni": 11.8, "Ru": 15.5}}, "structure": {"cell": {"a": 3.836, "c": 3.721}, "sites": [["Nb", "1a", 0, 0, 0], ["Ni", "1c", 0.5, 0.5, 0], ["Ru", "2e", 0, 0.5, 0.5]], "relaxed_in": "r²SCAN", "starting_structure": "a calculated one from the Alexandria database"}, "ground_state": {"method": "r²SCAN", "program": "our DFT code", "energy_above_hull_meV_per_atom": 0, "magnetic_order": "none"}, "run_times": {"this_property": ["Our DFT code, r²SCAN single point with Bader charges (4 atoms, 3,744 k-points): 27 s on 4 vCPUs (AMD EPYC)."]}}